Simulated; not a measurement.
{"formula": "EuSnF7", "space_group": "P2_1", "property": "refractive index and optical absorption", "method": {"name": "r²SCAN by independent particles, moved to HSE06's gap, without excitons, local fields, phonons or spin–orbit coupling", "program": "dft", "known_error": "We have no test on magnets, and in our tests on 54 other crystals with direct gaps over 1.2 eV, it missed the refractive index measured below the gap by 3% on average."}, "notes": ["Spin–orbit coupling, which is left out, splits a partly filled f shell, and may change the gap and this spectrum markedly.", "The onsets share the error of HSE06's gap. We have no test on trivalent europium, whose empty 4f level may set the gap, and in our tests on three chalcogenides of divalent europium, whose gaps start from 4f levels, HSE06 was 1 to 1.5 eV narrower than the measured gap.", "The remaining notes are on the crystal's structure and ground state.", "A real form can lie above another if it is made at high pressure or temperature. DFT can also misrank two forms, as r²SCAN puts rutile above anatase, and hcp Co above bcc.", "r²SCAN puts Eu's filled 4f levels too high, which narrows the gap of a compound of divalent Eu or closes it, and its volume can be 5% too small. It also binds trivalent Eu too weakly, by about 0.6 eV for each Eu atom beyond its usual error, in our test against measurement.", "Beside the open 4f shell of trivalent Ce, Eu or Yb, the gap in r²SCAN usually opens at the 4f levels, and was 4 to 8 times too narrow in our tests on five oxides.", "With spin–orbit coupling a gap in r²SCAN is usually too narrow, so it needn't be nearer the real one than the gap without.", "r²SCAN can choose the wrong magnetic order, or give one to a crystal that really has none."], "caution": "Some of these results are doubtful; see the notes after them.", "values": {"refractive_index_at_long_wavelengths": 1.42, "electronic_permittivity": 2.01, "refractive_index_at_589_nm": 1.42, "refractive_index_at_589_nm_by_polarisation": {"at 19° from a": 1.41, "along b": 1.42, "at 31° from c": 1.43}, "birefringence_at_long_wavelengths": 0.018, "birefringence_at_589_nm": 0.02, "abbe_number": 99, "onset_of_direct_absorption_at_1_per_μm_eV": 5.05, "onset_above_band_gap_eV": 0.01, "onset_of_direct_absorption_at_10_per_μm_eV": 10.75, "direct_absorption_at_589_nm_per_μm": 0, "efficiency_of_an_ideal_solar_cell_0.5_μm_thick_by_direct_absorption_percent": 0.0}, "structure": {"cell": {"a": 6.092, "b": 5.708, "c": 8.239, "beta": 102.32}, "sites": [["Eu", "2a", 0.1575, 0, 0.1887], ["Sn", "2a", 0.3109, -0.0099, 0.7253], ["F", "2a", 0.0567, 0.2078, 0.7111], ["F", "2a", 0.0475, 0.3139, 0.0267], ["F", "2a", 0.1114, 0.7131, 0.7074], ["F", "2a", 0.2634, -0.0009, 0.4822], ["F", "2a", 0.3655, -0.0135, 0.9693], ["F", "2a", 0.4641, 0.7436, 0.2609], ["F", "2a", 0.4403, 0.2684, 0.2692]], "relaxed_in": "r²SCAN", "starting_structure": "a measured one from the Crystallography Open Database"}, "ground_state": {"method": "r²SCAN", "program": "dft", "energy_above_hull_meV_per_atom": 8, "magnetic_order": "ferromagnetic", "kind_of_order_is_decided_in_this_method": false}, "notes_on_the_results": {"notes": ["Every transition is moved up by 4.17 eV, which makes the least direct gap 5.05 eV, as in HSE06. That is also its band gap, to within 0.02 eV.", "The transition across r²SCAN's least direct gap, at Γ, is forbidden or nearly so: its Kane energy 2|p|²/m is under 0.01 eV. No transition at that point up to 3.0 eV higher has a mean Kane energy of 1 eV.", "Some polarisation reaches 1 per μm at 5.05 eV, and at 5.15 eV all of them do, a spread of 0.10 eV. The first polarisation lies along b and the last at 21° from a, 90° apart.", "Up to 12 eV, the mean ε₂, smoothed, has a peak of 0.15 at 6.9 eV.", "The shift exceeds the gap that it corrects, so the strength of the absorption near the edge is uncertain. Where that absorption is strong, the index is uncertain too, even at long wavelengths. In a magnet one shift for all transitions is crude, and those within an ion's own shell, which colour many such crystals, are missing. r²SCAN misplaces the f levels of Eu, so the transitions from or to them are unreliable.", "The remaining notes are on the crystal's structure and ground state.", "The crystal lies 8 meV per atom above another structure of this formula, one from the Materials Project in space group P2_1/c.", "Its Eu has a moment of about 6 μB, which marks it as trivalent, or nearly so. The real trivalent ion has no moment in its ground state, since its orbital moment, which is left out here, cancels its spin. r²SCAN also puts its one empty majority-spin 4f level at or just above the Fermi level, which closes any real gap or makes it far too narrow.", "The magnetic order is undecided, since the lowest states are too close to rank with confidence."]}, "run_times": {"this_property": ["HSE06 single point with band energies (18 atoms, 24 k-points, bands at 4 k-points, spin-polarised): 64 s on 16 vCPUs (AMD EPYC).", "r²SCAN single point with independent-particle optics, 2 runs (18 atoms, 144 k-points, spin-polarised): 7.4 min (1 k-point for the optics, 48 empty bands) and 18 min (83 empty bands) on 16 vCPUs (AMD EPYC).", "Together these used 7.2 vCPU-hours."]}}